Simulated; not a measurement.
{"formula": "BaGa4Se7", "space_group": "Pmn2_1", "property": "orbital make-up of the electronic states", "method": {"name": "r²SCAN+rVV10, with Löwdin's projections of the states", "program": "our DFT code", "known_error": "In our tests on 61 crystals, our DFT code and VASP agreed within 0.05 eV on a centre and 1 point on a share nine times in ten, but another choice of orbitals often changes a share by 10 to 60% of itself, and typically moves a centre by 0.1 eV, or by 0.3 for an early metal's d and 0.7 for a metal's p."}, "notes": ["Our DFT code projects the states on free atoms' orbitals, made orthogonal by Löwdin's method, and our own script averages over energy, so counts and shares are approximate.", "A shell's centre is the mean energy of the middle 80% of its filled states, over all its element's atoms, and its marks are the means around their 10% and 90% points. Its count includes its share of the bonds, so a formally empty shell has one too.", "Energies are from the valence-band top, and states are counted down to −17 eV. A shell may have gaps between its marks, so its centre is a mean and needn't be a level. Weight in a distant band can pull a mark far out, and the centre too.", "The shares of the highest filled and the lowest empty state are means over any states that are degenerate with them. Those within 0.3 eV can differ, since a flatter band nearby can outweigh that state.", "The rest of the states lies in shells that aren't named, such as most elements' outer s, or in no orbital, as between the atoms. Most metals' empty p shells aren't projected on, so their neighbours' counts and shares take in part of that weight.", "The empty d shell of Ba is projected on for the shares, and not for the counts.", "The d shell of Ba is wide enough to take in part of the neighbours' states, so its weight in the filled states can be too high.", "These states are calculated without spin–orbit coupling, which would split Ba 5p and Se 4p.", "The remaining notes are on the crystal's structure and ground state.", "The gap in r²SCAN+rVV10 is typically 20 to 30% too narrow, by our tests."], "values": {"filled_shells": {"Ba 5p": {"electrons_per_atom": 6.0, "centre_eV": -12.93, "lower_mark_eV": -13.2, "upper_mark_eV": -12.4}, "Ga 4s": {"electrons_per_atom": 1.0, "centre_eV": -7.07, "lower_mark_eV": -13.2, "upper_mark_eV": -4.1}, "Ga 4p": {"electrons_per_atom": 1.7, "centre_eV": null, "lower_mark_eV": null, "upper_mark_eV": -1.5}, "Se 4p": {"electrons_per_atom": 4.6, "centre_eV": -2.22, "lower_mark_eV": -5.4, "upper_mark_eV": -0.5}}, "shares_within_0.3_eV_of_the_valence_band_top_percent": {"Se 4p": 91, "Ba 5d": 3, "Ga 4p": 2, "Ga 4s": 1, "the rest": 3}, "shares_within_0.3_eV_of_the_conduction_band_bottom_percent": {"Ga 4s": 32, "Se 4p": 25, "Ga 4p": 16, "Ba 5d": 15, "the rest": 12}, "shares_of_the_highest_filled_state_percent": {"Se 4p": 93, "Ba 5d": 2, "Ga 4p": 2, "the rest": 4}, "shares_of_the_lowest_empty_state_percent": {"Ga 4s": 32, "Se 4p": 25, "Ba 5d": 17, "Ga 4p": 14, "the rest": 12}}, "structure": {"cell": {"a": 15.383, "b": 6.51, "c": 6.217}, "sites": [["Ba", "2a", 0, 0.157, 0], ["Ga", "4b", 0.1204, 0.6698, 0.3649], ["Ga", "4b", 0.2487, 0.1849, 0.3816], ["Se", "2a", 0, 0.8686, 0.4893], ["Se", "4b", 0.1119, 0.321, 0.4799], ["Se", "4b", 0.1127, 0.6895, 0.9804], ["Se", "4b", 0.2423, 0.1775, 0.9857]], "relaxed_in": "r²SCAN+rVV10", "starting_structure": "a calculated one from the Alexandria database"}, "ground_state": {"method": "r²SCAN+rVV10", "program": "our DFT code", "energy_above_hull_meV_per_atom": 3, "magnetic_order": "none"}, "notes_on_the_results": {"notes": ["Part of Ga 4p lies far down, among the s bands, which pull its lower mark down to −12.9 eV, and can pull its centre too, which comes out at −5.55 eV, so neither is given as a value.", "The highest energy at which Ba 5p holds most of the states is −12.83 eV, with no empty range between that and the next filled states."]}, "run_times": {"this_property": ["Our DFT code, r²SCAN+rVV10 single point with density of states, 2 runs (24 atoms, 48 k-points, 324-point k-mesh for the density of states): 2.3 to 6.2 min each on 16 vCPUs.", "Of these, the runs added for the analysis of the shells (methods run: r²SCAN+rVV10) used 99 vCPU-minutes.", "Of these, the runs added for the analysis of the band edges (methods run: r²SCAN+rVV10) used 37 vCPU-minutes.", "A calculation may also rest on runs that weren't added for it."]}}